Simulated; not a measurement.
{"formula": "Ni2Pt3Zn", "space_group": "P4/mmm", "property": "surface energy and work function", "of": {"face": "(1 0 3)", "termination": "Ni2Pt3Zn, with Ni2Pt3Zn at 2.18 Å beneath it as cut"}, "method": {"name": "r²SCAN on a slab", "program": "dft", "known_error": "In our r²SCAN tests on four faces of Fe and Ni, work functions were 0.25 to 1.0 eV too low, and Fe's mean surface energy matched measurement; other magnets' are untested."}, "notes": ["The slab was started in the crystal's magnetic order, and no other was tried at the face.", "The surface stress is rough: in our test on one face of a metal, it went from 0.8 to 1.9 N/m with the mesh and the thickness.", "The moments are sizes, for each element's outermost atoms, however deep those lie. Each is within a sphere whose radius is about 0.4 of its atom's shortest bond, so a change in that bond at the face changes the value by that alone.", "The slab is bare and stoichiometric. A learned potential (PET-OMat) chose its cut and starting positions, from which r²SCAN relaxed it. A reconstruction may have been missed, and no other thickness was tried.", "The values leave out spin–orbit coupling.", "The remaining notes are on the crystal's structure and ground state.", "r²SCAN can give a metal moments that are too large, or that the real one lacks, and can choose the wrong order."], "caution": "The crystal's structure or ground state is in some doubt; see the notes after the results.", "structure": {"cell": {"a": 2.758, "c": 10.63}, "sites": [["Ni", "2g", 0, 0, 0.1636], ["Pt", "1c", 0.5, 0.5, 0], ["Pt", "2h", 0.5, 0.5, 0.328], ["Zn", "1b", 0, 0, 0.5]], "relaxed_in": "r²SCAN", "starting_structure": "a calculated one from the Alexandria database", "slab": {"atoms": 30, "thickness_A": 10.9, "surface_cell": {"a": 2.76, "b": 13.47, "gamma": 90.0}}}, "values": {"surface_energy_J_per_m2": 1.63, "work_function_eV": 4.97, "tensile_surface_stress_averaged_over_directions_N_per_m": 2.4, "outer_atoms_move_out_from_slab_middle_A": {"Pt": -0.03, "Ni": -0.06, "Zn": 0.14}, "moment_within_spheres_of_topmost_atoms_μB": {"Ni": 1.12, "Pt": 0.24}, "their_moment_within_spheres_in_the_crystal_μB": {"Ni": 0.98, "Pt": 0.26}}, "ground_state": {"method": "r²SCAN", "program": "dft", "energy_above_hull_meV_per_atom": 19, "magnetic_order": "ferromagnetic", "kind_of_order_is_decided_in_this_method": false}, "notes_on_the_results": {"notes": ["The cut breaks 21.5 Ni–Pt (2.61 to 2.62 Å), 10.8 Pt–Zn (2.67 Å), 8.1 Pt–Pt (2.76 Å), 5.4 Ni–Ni (2.76 Å) and 2.7 Zn–Zn (2.76 Å) bonds per nm², for the two new faces together.", "The remaining notes are on the crystal's structure and ground state.", "The magnetic order is undecided, since the lowest states are too close to rank with confidence."]}, "run_times": {"this_property": ["The learned potential PET-OMat, first guess at the structure, which DFT may not use (6 atoms): 15 s on 4 vCPUs (Intel Xeon).", "The learned potential PET-OMat, screening and relaxations of candidate slabs, 3 runs (at most 96 atoms): from 16 s (1 face) to 3.4 min (14 faces) on 16 vCPUs, summing to 4.6 min.", "r²SCAN relaxation in a fixed cell, 5 runs (spin-polarised, cell with vacuum): from 13 s (12 atoms, 98 k-points, 3 steps) to 4.6 min (30 atoms, 42 k-points, 5 steps) on 16 vCPUs, summing to 14 min.", "r²SCAN single point, 9 runs (spin-polarised): from 31 s (6 atoms, 2,880 k-points) to 5.0 min (48 atoms, 60 k-points, cell with vacuum) on 16 vCPUs, summing to 18 min.", "Together these used 9.8 vCPU-hours.", "These runs were for 5 cuts of its faces together."]}}